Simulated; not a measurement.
{"formula": "SrEr2O4", "space_group": "Pnma", "property": "surface energy and band edges", "of": {"face": "(1 0 0)", "termination": "half a plane of Sr, with O at 0.39 Å beneath it as cut"}, "method": {"name": "r²SCAN on a slab, with HSE06 for the band edges that are marked so", "program": "our DFT code", "known_error": "In our tests on ten faces, ionisation energies were on average 0.4 eV off in HSE06 and 0.8 in r²SCAN, and up to 1.1 and 1.7 too low (MgO), and seven faces' affinities 0.3 and 0.4 eV off on average, and up to 0.9 and 1.2; the surface energy is untested."}, "notes": ["The band edges are the crystal's own, and leave out the face's states in the gap.", "The cut leaves half of one plane on each side, and a face that ends in a whole plane can have very different values.", "The cut breaks 20.1 Sr–O (2.59 to 2.84 Å) and 5.0 Er–O (2.24 Å) bonds per nm², for the two new faces together.", "The band edges leave out the 4f levels of Er, which may really lie in the gap and set the ionisation energy or the affinity.", "The slab is bare and stoichiometric. A learned potential (PET-OMat) chose its cut and starting positions, from which r²SCAN relaxed it, with its middle held. A reconstruction may have been missed.", "The remaining notes are on the crystal's structure and ground state.", "Er is calculated as trivalent, with its 4f electrons held in the core, so their moment and levels are left out. Its PAW file is pslibrary's, regenerated with an added f projector that was set by agreement with VASP.", "The gap in r²SCAN is usually too narrow, but the 4f levels that are left out, above all Pr's and Tb's, can really lie inside a wide gap, and make the real one narrower still."], "caution": "Some of these results are doubtful; see the notes after them.", "structure": {"cell": {"a": 9.999, "b": 3.366, "c": 11.805}, "sites": [["Sr", "4c", 0.247, 0.25, 0.1502], ["Er", "4c", 0.0756, 0.25, 0.388], ["Er", "4c", 0.0777, 0.25, 0.8903], ["O", "4c", 0.0746, 0.25, 0.5768], ["O", "4c", 0.2893, 0.25, 0.828], ["O", "4c", 0.3762, 0.25, 0.52], ["O", "4c", 0.4837, 0.25, 0.2835]], "relaxed_in": "r²SCAN", "starting_structure": "a calculated one from the Materials Project", "slab": {"atoms": 168, "thickness_A": 30.0, "surface_cell": {"a": 6.73, "b": 11.8, "gamma": 90.0}}}, "values": {"surface_energy_J_per_m2": 1.24, "ionisation_energy_eV": 3.73, "electron_affinity_eV": -0.6, "ionisation_energy_hse06_eV": 4.37, "electron_affinity_hse06_eV": -0.97, "gap_at_face_eV": 2.64, "filled_surface_states_above_valence_top_eV": 0.23, "empty_surface_states_below_conduction_bottom_eV": 1.45, "tensile_surface_stress_averaged_over_directions_N_per_m": 0.3, "outer_atoms_move_out_from_slab_middle_A": {"Sr": -0.16}}, "ground_state": {"method": "r²SCAN", "program": "our DFT code", "energy_above_hull_meV_per_atom": 0, "magnetic_order_without_4f_moments": "none"}, "notes_on_the_results": {"notes": ["Relaxing forms new Sr–O bonds of 2.38 Å in place of severed ones.", "The lowest of the face's empty states lies only 0.86 eV under the vacuum level, and so may reach well outside the face."]}, "run_times": {"this_property": ["The learned potential PET-OMat, first guess at the structure, which DFT may not use (28 atoms): 8 s on 4 vCPUs (Intel Xeon).", "The learned potential PET-OMat, screening and relaxations of candidate slabs, 4 runs: from 2.1 min (at most 128 atoms, 1 face) to 11 min (at most 128 atoms, 13 faces) on 16 vCPUs, summing to 19 min.", "Our DFT code, r²SCAN relaxation in a fixed cell (28 atoms, 10 k-points, cell with vacuum, 7 steps): 75 s on 4 vCPUs (Intel Xeon 6975P-C).", "Our DFT code, r²SCAN relaxation in a fixed cell, 4 runs (cell with vacuum): from 86 s (56 atoms, 10 k-points, 15 steps) to 3.8 min (168 atoms, 6 k-points, 7 steps) on 16 vCPUs, summing to 8.6 min.", "Our DFT code, r²SCAN single point, 6 runs: from 24 s (28 atoms, 48 k-points) to 5.2 min (112 atoms, 6 k-points, cell with vacuum) on 4 vCPUs, summing to 9.8 min.", "Our DFT code, r²SCAN single point, 7 runs: from 22 s (56 atoms, 18 k-points, cell with vacuum) to 6.1 min (84 atoms, 68 k-points, cell with vacuum) on 16 vCPUs, summing to 11 min.", "Our DFT code, r²SCAN single point with band energies, 2 runs (cell with vacuum): 43 s (56 atoms, 18 k-points, bands at 23 k-points) and 3.6 min (168 atoms, 6 k-points, bands at 14 k-points) on 16 vCPUs (AMD EPYC).", "Our DFT code, r²SCAN single point with band energies, 2 runs (28 atoms, bands at 1 k-point): 32 s (12 k-points) and 39 s (24 k-points) on 4 vCPUs (Intel Xeon).", "Our DFT code, HSE06 single point, 2 runs (28 atoms): 1.7 min (12 k-points) and 4.8 min (8 k-points, cell with vacuum) on 16 vCPUs.", "Our DFT code, HSE06 single point (112 atoms, 4 k-points, cell with vacuum): 3.3 h on 32 vCPUs (Intel Xeon).", "Together these used 121 vCPU-hours.", "These runs were for 4 cuts of its faces together."]}}